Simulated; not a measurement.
{"formula": "C6H12O4", "space_group": "P2/c", "property": "band gap", "method": {"name": "HSE06, without phonons or spin–orbit coupling, but for the values that name the coupling", "program": "dft", "known_error": "In our tests on crystals of molecules or rare-gas atoms, HSE06's gap was 2 to 4.6 eV narrower than our G₀W₀'s and 3.8 narrower than one measured band gap, though 0.3 above one edge of absorption."}, "notes": ["HSE06's band edges were sought on its k-mesh, at points where the ground state's bands lie at or near their edges, and where its own levels pointed to a narrower gap. So a place that symmetry doesn't fix is usually taken from those bands, and is only rough.", "Coordinates of k are in the reciprocal axes of the conventional cell."], "structure": {"cell": {"a": 5.782, "b": 5.79, "c": 10.318, "beta": 94.59}, "sites": [["C", "4g", 0.1647, 0.1662, 0.4849], ["C", "4g", 0.2483, 0.2291, 0.6228], ["C", "4g", 0.2837, 0.2995, 0.3832], ["H", "4g", 0.1603, 0.13, 0.6935], ["H", "4g", 0.2163, 0.4123, 0.6376], ["H", "4g", 0.2188, 0.2459, 0.2857], ["H", "4g", 0.2511, 0.4833, 0.3957], ["H", "4g", 0.4341, 0.1961, 0.6367], ["H", "4g", 0.47, 0.2678, 0.3971], ["O", "4g", 0.0772, 0.2108, 0.044], ["O", "4g", 0.2044, 0.0712, 0.9557]], "relaxed_in": "r²SCAN+rVV10", "starting_structure": "a measured one from the Crystallography Open Database"}, "values": {"band_gap_eV": 6.78, "gap_type": "indirect, but nearly direct", "valence_top_at": "zone-boundary point k = (0.5, 0, 0)", "conduction_bottom_at": "near k = (0.2, 0.13, −0.33)", "least_direct_gap_eV": 6.8, "least_direct_gap_at": "zone-boundary point k = (0.5, 0, 0)", "band_gap_with_spin_orbit_eV": 6.78}, "ground_state": {"method": "r²SCAN+rVV10", "program": "dft", "energy_above_hull_meV_per_atom": 382, "band_gap_eV": 5.07, "magnetic_order": "none"}, "notes_on_the_results": {"notes": ["Spin–orbit coupling doesn't change the gap in r²SCAN on this structure, and so is taken not to change HSE06's.", "The remaining notes are on the crystal's structure and ground state.", "Its volume ends 7% smaller than in the measured structure from which it began. The calculation leaves out thermal and zero-point expansion.", "Another structure of this formula, a measured one (COD 5000204) in space group P2_1/c, made of separate C₃H₆O₂ molecules, lies 292 meV per atom below the crystal."]}, "run_times": {"this_property": ["HSE06 single point with band energies (44 atoms, 18 k-points, bands at 10 k-points): 25 s on 16 vCPUs (Intel Xeon).", "r²SCAN single point, 2 runs (44 atoms): 9 s (36 k-points) and 10 s (120 k-points) on 16 vCPUs (Intel Xeon).", "r²SCAN single point with band energies, 2 runs (44 atoms, 36 k-points): 6 s (bands at 85 k-points) and 10 s (bands at 56 k-points) on 16 vCPUs.", "r²SCAN+SOC single point with band energies (44 atoms, 36 k-points, with a search for the band edges over many further k-points): 22 s on 16 vCPUs (Intel Xeon).", "Together these used 22 vCPU-minutes.", "Of these, the runs added for a study of the band edges with spin–orbit coupling (methods run: r²SCAN, r²SCAN+SOC) used 15 vCPU-minutes.", "A calculation may also rest on runs that weren't added for it."]}}